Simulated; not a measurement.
{"formula": "Sr2VO(PO4)2", "space_group": "Cc", "property": "band gap", "method": {"name": "HSE06, without phonons or spin–orbit coupling", "program": "dft", "known_error": "In our tests on seven magnetic oxides of Ti or V, HSE06's gap was 0.9 to 2.2 eV wider than the measured one."}, "notes": ["The least direct gap is taken within one spin.", "HSE06's band edges were sought on its k-mesh, at points where the ground state's bands lie at or near their edges, and where its own levels pointed to a narrower gap. So a place that symmetry doesn't fix is usually taken from those bands, and is only rough.", "Excitations within a partly filled d shell can absorb light far below this gap.", "Coordinates of k are in the reciprocal axes of the conventional cell.", "The remaining notes are on the crystal's structure and ground state.", "r²SCAN+U can choose the wrong magnetic order, or give one to a crystal that really has none.", "A U can give moments to a compound with one d electron that really has none, as it does the metal SrVO₃, and VO₂, whose ions really pair."], "caution": "The crystal's structure or ground state is in some doubt; see the notes after the results.", "values": {"band_gap_eV": 2.96, "gap_type": "indirect, but nearly direct", "valence_top_at": "near k = (0.29, 0, 0.26)", "conduction_bottom_at": "Γ", "least_direct_gap_eV": 2.98, "least_direct_gap_at": "Γ", "sizes_of_the_largest_moments_within_atomic_spheres_μB": {"V": 0.74}}, "structure": {"cell": {"a": 7.361, "b": 15.831, "c": 6.732, "beta": 120.66}, "sites": [["Sr", "4a", 0, 0.042, 0], ["Sr", "4a", 0.0019, 0.3756, 0.4988], ["V", "4a", 0.2283, 0.2453, 0.2283], ["P", "4a", 0.0019, 0.1638, 0.5028], ["P", "4a", 0.0027, 0.4221, 0.0016], ["O", "4a", 0.0033, 0.2095, 0.0089], ["O", "4a", 0.1093, 0.1075, 0.7177], ["O", "4a", 0.1265, 0.3629, 0.217], ["O", "4a", 0.1607, 0.2227, 0.4806], ["O", "4a", 0.1652, 0.4765, 0.9871], ["O", "4a", 0.3389, 0.0251, 0.518], ["O", "4a", 0.3468, 0.275, 0.0242], ["O", "4a", 0.3824, 0.1365, 0.285], ["O", "4a", 0.3921, 0.3927, 0.7886]], "relaxed_in": "r²SCAN+U (U = 1 eV on V)", "starting_structure": "a calculated one from the Materials Project"}, "ground_state": {"method": "r²SCAN+U", "program": "dft", "energy_above_hull_meV_per_atom": 0, "band_gap_eV": 1.41, "magnetic_order": "ferromagnetic", "kind_of_order_is_decided_in_this_method": false}, "notes_on_the_results": {"notes": ["Both edges belong to the majority spin.", "The remaining notes are on the crystal's structure and ground state.", "The magnetic order is undecided, since the lowest states are too close to rank with confidence.", "The gap depends on the order: in r²SCAN+U and on the same k-points, another state, with opposed spins and no net moment, has a gap that is 0.11 eV wider."]}, "run_times": {"this_property": ["HSE06 single point with band energies (28 atoms, 3×3×3 k-mesh, bands at 9 k-points, spin-polarised): 3.0 min on 16 vCPUs (AMD EPYC)."]}}